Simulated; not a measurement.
{"formula": "Dy2O3", "space_group": "C2/m", "property": "point defect", "of": {"defect": "Dy vacancy", "site": ["Dy", "4i", 0.1907, 0, 0.1373]}, "method": {"name": "r²SCAN supercell at one k-point, searched from several starting structures in PBEsol, corrected for its size, and set against HSE06's band edges", "program": "VASP 6.6.1, with our DFT code for the band edges and the permittivity, and pydefect 0.10.1 for the correction", "known_error": "This sort of defect wasn't checked systematically, but donors' levels deeper than 0.1 eV were 0.4 eV from measured ones on average, and anion vacancies' 0.6 eV, and localised holes were up to 0.8 eV too deep; formation energies were 0.5 eV off for Schottky and Frenkel pairs, nearly all in halides, and a like calculation of neutral oxygen vacancies was 0.8 eV off."}, "notes": ["Aligned by the mean electrostatic potential, HSE06's valence-band top lies 0.72 eV below r²SCAN's, and its conduction-band bottom 0.26 eV above r²SCAN's, whose gap is 4.58 eV with the supercell's settings. The 4f electrons of Dy are held in the core, so any band edge, level or trapping that they would bring is left out. Unless it is said below, a deep level stays put while those edges move, so its depth changes by that edge's shift.", "At a charge of −1 or above, the vacancy's holes can bond the anions around it in many ways. So further starting structures brought those anions together, or moved one towards the empty site. The most promising new structures, if any, were also relaxed in r²SCAN, and count where it finds them clearly lower. A still lower one isn't ruled out.", "The remaining notes are on the crystal's structure and ground state.", "Dy is calculated as trivalent, with its 4f electrons held in the core, so their moment and levels are left out. Its PAW file is pslibrary's, regenerated with an added f projector that was set by agreement with VASP.", "The gap in r²SCAN is usually too narrow, but the 4f levels that are left out, above all Pr's and Tb's, can really lie inside a wide gap, and make the real one narrower still."], "caution": "Some of these results are doubtful; see the notes after them.", "structure": {"cell": {"a": 13.91, "b": 3.486, "c": 8.596, "beta": 100.07}, "sites": [["Dy", "4i", 0.135, 0, 0.487], ["Dy", "4i", 0.1907, 0, 0.1373], ["Dy", "4i", 0.4669, 0, 0.1869], ["O", "2a", 0, 0, 0], ["O", "4i", 0.0287, 0, 0.6564], ["O", "4i", 0.2941, 0, 0.3764], ["O", "4i", 0.3251, 0, 0.0299], ["O", "4i", 0.3721, 0, 0.7175]], "relaxed_in": "r²SCAN", "starting_structure": "a calculated one from the Open Quantum Materials Database"}, "values": {"host_band_gap_eV": 5.56, "stable_charges": null, "transition_levels": [{"charges": "0/-2", "above_valence_band_eV": null, "below_conduction_band_eV": null}, {"charges": "-2/-3", "above_valence_band_eV": 1.71, "below_conduction_band_eV": 3.85, "kind": "hole localised at the defect"}], "formation_energy_with_fermi_level_at_valence_band_top_eV": {"+3": 3.26, "+2": 3.92, "0": null, "-1": 6.9, "-2": 7.87, "-3": 9.57}, "formation_energy_with_fermi_level_in_mid_gap_eV": 1.23, "growth_for_these_energies": {"favours_the_defect": "most", "chemical_potentials_from_elements_at_0_K_eV": {"Dy": -8.06}, "in_equilibrium_with": ["O₂ gas at 1000 K and 1 bar"]}, "opposite_growth": {"chemical_potentials_from_elements_at_0_K_eV": {"Dy": 0.0}, "in_equilibrium_with": ["elemental Dy"], "adds_to_formation_energy_eV": 8.06}, "unpaired_electrons_outside_4f_shells": {"-2": 1, "-3": 0}, "capture_of_a_carrier": {"charge_before": -2, "captures": "electron", "zero_phonon_line_eV": 3.85, "relaxation_energy_eV": 1.33, "mean_phonon_energy_meV": 48, "huang_rhys_factor": 27.8, "classical_barrier_to_nonradiative_capture_eV": 1.2, "emission_peak_if_radiative_eV": 2.52, "emission_width_at_300_K_eV": 0.7}}, "ground_state": {"method": "r²SCAN", "program": "our DFT code", "energy_above_hull_meV_per_atom": 27, "magnetic_order_without_4f_moments": "none"}, "notes_on_the_results": {"notes": ["Charges from +3 to −3 were calculated, in a supercell of 75 atoms whose images lie 10.2 Å apart. There, at one mean-value k-point, away from Γ, VASP relaxed 70 defect structures with PBEsol, and then, with r²SCAN, the best at each charge that the defect held. A relaxation stops, often at its first step in the second functional, once it is predicted to gain under 4 meV more in the first or 8 meV in the second, and that gain is counted. One that runs out of steps may have up to 50 meV left. The size correction (after Kumagai and Oba) uses a static permittivity of 18 to 28 by axis. Of three sites it is on the one that is lowest at a charge of −3, by 0.00 and 0.07 eV in PBEsol. Its other charges were started only there, and on another site its levels may differ.", "At the level (−2/−3) the hole is localised on a pair of O that were 2.82 Å apart. Its energy is taken from the orbital that it empties, in the distorted cell with that orbital filled, since r²SCAN would spread it out, and moves with the valence-band top from r²SCAN to HSE06.", "At a charge of −3, its 7 nearest O (at first 2.23 to 2.71 Å away) move about 0.25 Å outwards. At a charge of +2, with one unpaired electron and 72% of the atoms' spin on two O, one O atom nearby moves 1.5 Å, and then has 1 O at 1.50 Å, while 2 other O atoms move 0.8 to 0.9 Å towards the site, and 4 atoms have between them formed 2 O–O bonds of 1.39 to 1.50 Å. At a charge of +3, one O atom nearby moves 1.2 Å, and then has 1 O at 1.51 Å, while one other O atom moves 1.2 Å towards the site, and 5 atoms have between them formed 3 O–O bonds of 1.48 to 1.51 Å. At a charge of −2 the defect has the localised hole. It is shared by two O, which close from 2.82 to 2.37 Å and hold 52% and 29% of its orbital.", "At a charge of −1 it or the atoms near it can rearrange, but the best such structure that was found misses being stable by 0.02 eV where it comes nearest: its 7 nearest O (at first 2.23 to 2.71 Å away) move by up to 0.3 Å outwards and 0.5 Å inwards, and two O have formed a bond of 1.54 Å.", "At a charge of −2 the defect can capture an electron from the conduction-band bottom, which frees 3.85 eV. The atoms then move, by 6.2 amu^½ Å in mass-weighted distance, and give 1.33 eV to phonons, so the emission peaks at 2.52 eV. Of that relaxation, 0.36 eV is the correction for the cell's size, mostly for the ions' polarisation beyond it. The motion and its forces are only those within the cell. By the forces that set off that motion, the phonons' mean energy is 48 meV, and so the Huang–Rhys factor is 28. That makes the band 0.59 eV wide at half its height in the cold, and 0.70 eV at 300 K. The two states' parabolas cross 1.2 eV up, which is the classical barrier to capture without light. Any error in HSE06's gap passes into these energies. Stiff modes rule the phonons' mean energy, so the Huang–Rhys factor is a lower bound. In our tests in GaN, this method's emission peaks were 0.15 to 0.9 eV too low.", "These further numbers aren't settled. States at a charge of +1 and 0 aren't counted, since this method can't put a further, loosely held hole on the same footing as the trapped first one. If they are counted, then by r²SCAN's own states, at +3, +2, +1, 0, −1, −2 and −3, without the trapped one, (+2/+1) lies 0.80 eV above the valence-band top, (+1/0) lies 1.02 eV above the valence-band top and (0/−1) lies 1.16 eV above the valence-band top.", "By this method a hole also traps itself in the perfect crystal, by 0.50 eV, so no more than the rest of its depth binds it to the defect. Whether a charge more positive than 0 is stable isn't known, since that turns on an energy that this method can't give.", "These numbers aren't settled, and are only for information. The charges that came out stable are +3, +2, −2 and −3. With the Fermi level at the valence-band top, the formation energy came out at 6.86 eV or less at a charge of 0. A bound isn't a run's energy, but that of the next charge with a weakly bound carrier added. Counted from the valence-band top, the runs put the level (+3/+2) at 0.66 eV and the level (+2/−2) at 0.99 eV.", "O₂ is taken as no richer than at 1000 K and 1 bar, and all else is at 0 K. With the Fermi level less than 2.37 eV below the conduction-band bottom its energy is below zero, so it would form until it had pushed the Fermi level back.", "Only the nearest neighbours are listed, so longer bonds may be left out. HSE06 often makes so wide a gap too narrow, by a few tenths of an eV or, in the widest, by over 2 eV, so levels may lie further from one edge or both than is given, and one just inside the true gap may be missed. The edges' error also passes into the formation energies of charged states, and of those with a shallow or localised carrier.", "The remaining notes are on the crystal's structure and ground state.", "The crystal lies 27 meV per atom above another structure of this formula, one from the Materials Project in space group Ia-3."]}, "run_times": {"this_property": ["Our DFT code, r²SCAN single point (15 atoms, 60 k-points): 9 s on 4 vCPUs (AMD EPYC).", "Our DFT code, HSE06 single point with band energies (15 atoms, 36 k-points, bands at 4 k-points): 94 s on 16 vCPUs (AMD EPYC).", "Our DFT code, r²SCAN single point with band energies (15 atoms, 108 k-points, bands at 4 k-points): 11 s on 4 vCPUs (AMD EPYC).", "Our DFT code, r²SCAN DFPT Γ-point phonons, permittivity and Born charges with their ground state (15 atoms, 60 k-points, 80-point k-mesh for the field's response in a reduced basis, 192-point k-mesh for the sum of the electric susceptibility): 12 min on 16 vCPUs (Intel Xeon).", "pydefect, finite-size charge corrections, 86 runs: 2 to 7 s each on 4 vCPUs (AMD EPYC), summing to 3.7 min.", "Its runs, timed or not, include those on the perfect crystal, and any on an element, but not those behind its hull of competing phases."]}}